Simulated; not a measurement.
{"formula": "TaVO4", "space_group": "P2_1/c", "property": "surface energy and band edges", "of": {"face": "(1 1 -1)", "termination": "O, with TaVO2 at 1.32 Å beneath it as cut"}, "method": {"name": "r²SCAN+U (U = 1 eV on V) on a slab", "program": "dft", "known_error": "Magnets with a gap are untested, and on ten faces of other crystals ionisation energies were on average 0.8 eV too low in r²SCAN and 0.4 eV off in HSE06, and up to 1.7 and 1.1 too low. No slab in those tests had a U."}, "notes": ["The slab was started in the crystal's magnetic order, and no other was tried at the face.", "The band edges are the crystal's own, and leave out the face's states in the gap.", "The moments are sizes, for each element's outermost atoms, however deep those lie. Each is within a sphere whose radius is about 0.4 of its atom's shortest bond, so a change in that bond at the face changes the value by that alone.", "The cut breaks 5.0 Ta–O (1.99 Å) and 5.0 V–O (2.01 Å) bonds per nm², for the two new faces together.", "The slab is bare and stoichiometric. A learned potential (PET-OMat) chose its cut and starting positions, from which r²SCAN+U relaxed it, with its middle held. A reconstruction may have been missed.", "The values leave out spin–orbit coupling.", "The remaining notes are on the crystal's structure and ground state.", "In our tests on oxides, the gap in r²SCAN with a U missed measured ones by 0.5 eV on average, and was about as often too wide as too narrow.", "r²SCAN+U can choose the wrong magnetic order, or give one to a crystal that really has none."], "caution": "Some of these results are doubtful; see the notes after them.", "values": {"surface_energy_J_per_m2": 1.06, "ionisation_energy_eV": 6.13, "electron_affinity_eV": 5.03, "gap_at_face_eV": 0.68, "filled_surface_states_above_valence_top_eV": 0.42, "tensile_surface_stress_averaged_over_directions_N_per_m": 0.9, "outer_atoms_move_out_from_slab_middle_A": {"O": -0.02}, "moment_within_spheres_of_topmost_atoms_μB": {"V": 1.47}, "their_moment_within_spheres_in_the_crystal_μB": {"V": 1.56}}, "structure": {"cell": {"a": 5.603, "b": 4.686, "c": 5.577, "beta": 114.13}, "sites": [["Ta", "2a", 0, 0, 0], ["V", "2d", 0.5, 0, 0.5], ["O", "4e", 0.144, 0.204, 0.3399], ["O", "4e", 0.3417, 0.6963, 0.6444]], "relaxed_in": "r²SCAN+U (U = 1 eV on V)", "starting_structure": "a calculated one from the Alexandria database", "slab": {"atoms": 144, "thickness_A": 19.9, "surface_cell": {"a": 7.28, "b": 11.29, "gamma": 101.5}}}, "ground_state": {"method": "r²SCAN+U", "program": "dft", "energy_above_hull_meV_per_atom": 8, "magnetic_order": "antiferromagnetic"}, "notes_on_the_results": {"notes": ["The surface energy isn't converged with thickness, or else the two slabs' spins or orbitals are in different states: a thinner slab gives 0.94 J/m².", "A calculation of the band edges in HSE06 failed.", "The surface stress isn't converged with thickness: a thinner slab gives 1.9 N/m.", "In the slab's middle, the orbitals that have a U started from the crystal's own filling. Near its faces they went on from a thinner slab's, which had started from that too. The free atoms were slightly shaken. Some or all of the outer V ions ended in another filling than the crystal's. The outer ions' other fillings weren't searched, and one may lie lower.", "The remaining notes are on the crystal's structure and ground state.", "The crystal lies 8 meV per atom above another structure of this formula, one from the Materials Project in space group I4_1md."]}, "run_times": {"this_property": ["The learned potential PET-OMat, first guess at the structure, which DFT may not use (24 atoms): 8 s on 4 vCPUs (Intel Xeon).", "The learned potential PET-OMat, screening and relaxations of candidate slabs, 4 runs: from 90 s (at most 96 atoms, 1 face) to 6.5 min (at most 96 atoms, 11 faces) on 16 vCPUs (AMD EPYC), summing to 15 min.", "r²SCAN+U relaxation in a fixed cell, 10 runs (spin-polarised): from 36 s (24 atoms, 50 k-points, 6 steps) to 11 min (144 atoms, 8 k-points, cell with vacuum, 7 steps) on 16 vCPUs (AMD EPYC), summing to 34 min.", "r²SCAN+U single point, 13 runs (spin-polarised): from 11 s (24 atoms, 50 k-points) to 7.8 min (144 atoms, 12 k-points, cell with vacuum) on 16 vCPUs, summing to 21 min.", "r²SCAN+U single point with band energies, 3 runs (spin-polarised, cell with vacuum): from 2.4 min (72 atoms, 10 k-points, bands at 22 k-points) to 10 min (144 atoms, 12 k-points, bands at 17 k-points) on 16 vCPUs (AMD EPYC), summing to 20 min.", "r²SCAN+U single point with band energies (24 atoms, 24 k-points, bands at 1 k-point, spin-polarised): 21 s on 4 vCPUs (AMD EPYC).", "HSE06 single point with band energies (24 atoms, 24 k-points, bands at 3 k-points, spin-polarised): 58 s on 16 vCPUs (AMD EPYC).", "HSE06 single point, unfinished (96 atoms, 6 k-points, spin-polarised, cell with vacuum): 13 h on 32 vCPUs (AMD EPYC).", "HSE06 single point, with its SCF unconverged (72 atoms, 3 k-points, spin-polarised, cell with vacuum): 7.9 min on 16 vCPUs (AMD EPYC).", "HSE06 single point, 2 runs (spin-polarised, cell with vacuum): 62 min (48 atoms, 6 k-points) and 78 min (72 atoms, 3 k-points) on 16 vCPUs.", "Together these used 464 vCPU-hours.", "These runs were for 3 cuts of its faces together."]}}